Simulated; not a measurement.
{"formula": "SrFeAl4", "space_group": "Pmma", "property": "electric field gradients and quadrupole couplings", "method": {"name": "r²SCAN", "program": "dft", "known_error": "In our tests on 74 crystals, none a known magnet or with a U, 83 quadrupole couplings lay typically 10% from the measured ones, but small ones can be far off, and in four salts with nearly degenerate d orbitals Fe's Mössbauer splittings were mostly 1.6 to 3 times too large."}, "notes": ["The gradients are for atoms at rest. Vzz is the tensor's principal value of largest size. A coupling is the size of eQVzz/h, for the isotope's tabulated quadrupole moment Q (Stone, IAEA, INDC(NDS)-0833, 2021). A site's number counts its element's sites in the structure's order.", "The gradients are those of the magnetic state, whose order, uneven filling of the orbitals or slight distortion can give a site a gradient or an asymmetry that the structure's symmetry forbids. Where it makes a site's atoms differ, the largest is given. An NQR line leaves out the hyperfine field of that order, which would split it.", "The remaining notes are on the crystal's structure and ground state.", "r²SCAN puts the magnetic metals Cr, Fe and Co too low in energy beside many of their compounds, so one that has been made can seem unstable, most of all where that element is among its competing phases.", "r²SCAN can give a metal moments that are too large, or that the real one lacks, and can choose the wrong order."], "caution": "Some of these results are doubtful; see the notes after them.", "structure": {"cell": {"a": 7.909, "b": 3.949, "c": 7.438}, "sites": [["Sr", "2e", 0.25, 0, 0.397], ["Fe", "2e", 0.25, 0, 0.8294], ["Al", "2a", 0, 0, 0], ["Al", "2f", 0.25, 0.5, 0.0513], ["Al", "4j", 0.0712, 0.5, 0.7312]], "relaxed_in": "r²SCAN", "starting_structure": "a calculated one from the Alexandria database"}, "values": {"sites": {"Sr": {"Vzz_1e21_V_per_m2": -3.43, "asymmetry": 0.78, "isotope": "87Sr", "quadrupole_coupling_size_MHz": 25.3, "highest_NQR_line_MHz": 4.0}, "Fe": {"Vzz_1e21_V_per_m2": -4.43, "asymmetry": 0.1}, "Al1": {"Vzz_1e21_V_per_m2": -5.18, "asymmetry": 0.19, "Vzz_axis": "towards a neighbouring Fe", "isotope": "27Al", "quadrupole_coupling_size_MHz": 18.4, "highest_NQR_line_MHz": 5.47}, "Al2": {"Vzz_1e21_V_per_m2": 1.4, "asymmetry": 0.1, "Vzz_axis": "along a", "isotope": "27Al", "quadrupole_coupling_size_MHz": 4.96, "highest_NQR_line_MHz": 1.49}, "Al3": {"Vzz_1e21_V_per_m2": 1.99, "asymmetry": 0.59, "Vzz_axis": "at 83° to its shortest bond (to Fe)", "isotope": "27Al", "quadrupole_coupling_size_MHz": 7.06, "highest_NQR_line_MHz": 2.0}}}, "ground_state": {"method": "r²SCAN", "program": "dft", "energy_above_hull_meV_per_atom": 50, "magnetic_order": "antiferromagnetic"}, "notes_on_the_results": {"notes": ["By Löwdin's projections, Al1's p orbital along the axis of Vzz holds 0.88 electrons, and the two across it 0.65 each on average; Al2's p orbital along the axis of Vzz holds 0.68 electrons, and the two across it 0.77 each on average; Al3's p orbital along the axis of Vzz holds 0.67 electrons, and the two across it 0.76 each on average. These counts move charge from anions to cations, so they compare only between sites with like neighbours, and to about 0.03 electron. In our tests such counts followed large changes of a gradient, but not always those of about 10%.", "At Sr and Fe, a coarser mesh of k-points may change the gradient by up to a quarter, or by 0.04 × 10²¹ V/m² where it is small."]}, "run_times": {"this_property": ["r²SCAN single point with electric field gradients, 2 runs (24 atoms, spin-polarised): 33 s (210 k-points) and 36 s (396 k-points) on 16 vCPUs (AMD EPYC).", "r²SCAN single point (24 atoms, 200 k-points, spin-polarised): 49 s on 16 vCPUs (AMD EPYC).", "Together these used 31 vCPU-minutes."]}}